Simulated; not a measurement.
{"title": "Ge₂H₆(g) → GeH₃* + GeH₃*, at the two atoms of one dimer (bare Si and bare Sn) on otherwise H-covered Si(001)-2×1", "sort": "dissociative adsorption", "process": "epitaxy on Si from the vapour, or its doping, pretreatment or contamination", "equation": "Ge₂H₆(g) → GeH₃* + GeH₃*", "surface": "H-covered Si(001)-2×1: rows of dimers, eight to a cell. Each dangling bond bears H, except at the reacting site. The site is the two atoms of one dimer (Si and Sn), which are bare. What it costs to uncover a site isn't counted. In the equation, * marks a group on the surface.", "molecules": ["digermane"], "series": [{"series": "dissociative adsorption, as the site's atoms change (reaction: Ge₂H₆(g) → GeH₃* + GeH₃*; crystal: Si; face: (001)-2×1; cover of the other sites: H; site: the two atoms of one dimer)", "what_changes": "the site's atoms", "here": "at the two atoms of one dimer (bare Si and bare Sn)"}, {"series": "dissociative adsorption, as the reaction changes (crystal: Si; face: (001)-2×1; cover of the other sites: H; at the two atoms of one dimer (bare Si and bare Sn))", "what_changes": "the reaction", "here": "Ge₂H₆(g) → GeH₃* + GeH₃*"}], "method": {"slab": "The slab has 7 atomic layers, and was built at the bulk's r²SCAN+rVV10 lattice constants. Its lowest two layers are held, as is the underside's ending of H. The top's reconstruction and cover were chosen, and weren't tested against others. For this record DFT relaxed all but the 64 held atoms of the slab's 158 (SnSi₁₁₁H₄₆), in a periodic cell of 15.37 by 15.37 Å at 90° (2.36 nm²) that is 27.5 Å high.", "dft": "Plane-wave PAW DFT in our DFT code, with a cutoff of 510 eV (around which the plane waves fade out), the single k-point (0.25, 0.25), Gaussian smearing of 0.02 eV and a dipole correction. Each gas is one molecule in a box, at the same cutoff. Structures were converged on r²SCAN+rVV10's own forces, to 0.03 eV/Å unless a doubt says otherwise, by our optimiser, in which a learned potential only chooses the next point. Each energy is then a single point with a search for lower electronic states, magnetic ones included. The values in HSE06-D3(BJ), rev-vdW-DF2, RPBE and ωB97M-V are such single points on r²SCAN+rVV10's structures, and not those methods' own minima or saddles. RPBE has no dispersion term, so can put a state that dispersion binds, as it does a large adsorbed molecule, far too high.", "search": "Paths were searched with the potential PET-MAD (PET-MAD-S 1.6, learned from r²SCAN without spin), with D3(BJ) added. From 2 choices of reacting atoms it relaxed 292 poses with the bonds half made, tried to climb from 25 of them to saddles, and drove the bonds from 30 other starts, and found 6 paths, repeats included. The choices were of these sorts: GeH₃ goes to the Si atom and GeH₃ to the Sn atom; GeH₃ goes to the Sn atom and GeH₃ to the Si atom. 3 of the lowest paths were then tried in DFT. A path, or another reaction altogether, may exist.", "zero_point_terms": "They are harmonic, from the vibrations of 14 atoms at and around the reacting bonds, with all the others held. Each is for r²SCAN+rVV10's own states, and needn't suit a method whose value is between others.", "warnings": "The optimiser's points go through the program's interface for dynamics, which can warn of a trajectory's energy whenever the search jumps to an unrelated structure. A real change of electronic state at a given structure shows against its single point, and is then listed as a doubt."}, "known_errors": ["This sort of step missed our check against measurements. Against 3 measured activation energies of hydrides' and HCl's sticking on Si(001) and Ge(001), with zero-point terms added and the lowest of our mechanisms for each, r²SCAN+rVV10 was off by 0.33 eV on average (98% of their mean size), and too low in each. On the same structures the error was 0.26 eV (77%) in HSE06-D3(BJ), 0.21 eV (62%) in rev-vdW-DF2, 0.19 eV (57%) in RPBE. An apparent activation energy of sticking is only a rough measure of the saddle's energy from the gas.", "In 94 random steps of this kind, a second search with two to four times the tries found a path more than 0.1 eV lower, or one with no barrier, in 6, where barriers averaged 1.0 eV. Six slower ones hadn't ended, and neither search can find a mechanism that wasn't among its routes.", "On our structures, mostly of non-metals, VASP's single points repeated 133 of r²SCAN+rVV10's barriers to 0.008 eV on average (1% of their mean size), and 159 reaction energies to 0.012 eV (1%). A finer k-mesh moved such values by under 0.01 eV on average (under 1%), and by 0.17 eV at most.", "Energies are electronic ones, extrapolated to no smearing, with no zero-point, thermal or entropy terms and no spin–orbit coupling. They hold for this slab and coverage, and the slab's size wasn't varied for this case."], "reacting_bonds": {"where_the_product's_search_began": "GeH₃ goes to the Si atom and GeH₃ to the Sn atom", "bonds_to_form": ["Ge159–Si11", "Ge160–Sn12"], "bonds_to_break": ["Ge159–Ge160"]}, "outcome": "No path for this step was found, so the barrier is unknown. One search ended thus: “It reacted in another way first.” The product is the lowest that a separate search with the potential found, relaxed by DFT.", "values": [{"quantity": "barrier", "definition": "No path was found.", "eV": null}, {"quantity": "adsorption energy", "definition": "The energy of the adsorbed complex less that of the reactants apart. It's negative where the gas binds, before it reacts. Only places near the reacting sites were searched.", "eV": {"r²SCAN+rVV10": -0.63, "HSE06-D3(BJ)": -0.8, "rev-vdW-DF2": -0.59, "RPBE": 0.17}, "agreement": "The slab's 3 methods with dispersion agree on the sign, and span 0.21 eV, or 33% of r²SCAN+rVV10's value. RPBE, without dispersion, has the opposite sign to r²SCAN+rVV10.", "zero_point_term_to_add_eV": {"r²SCAN+rVV10": 0.02}}, {"quantity": "reaction energy", "definition": "The energy of the surface after the step less that of the reactants apart. It's negative where the step releases energy.", "eV": {"r²SCAN+rVV10": -2.19, "HSE06-D3(BJ)": -2.38, "rev-vdW-DF2": -1.92, "RPBE": -1.34}, "agreement": "The slab's 3 methods with dispersion agree on the sign, and span 0.46 eV, or 21% of r²SCAN+rVV10's value. RPBE, without dispersion, has the same sign as r²SCAN+rVV10.", "zero_point_term_to_add_eV": {"r²SCAN+rVV10": 0.02}}], "states": {"about": "All of these are r²SCAN+rVV10's, unless a key names another method. An atom's number is its place in the cell, and a bonded neighbour is any atom within about 1.3 times the sum of the covalent radii, which at a saddle can be a mere contact. Energies count from the surface before the step, with any arriving gas far away. Stiff vibrations are the harmonic ones above 1300 cm⁻¹, of the atoms around the reacting bonds alone. Bader's charges are left out where their basins were doubtful, and on a slab with covalent bonds between like atoms, where their signs can mislead. Löwdin's are on another scale, and are too positive by the electrons that their orbitals miss, as their mean shows. A slab's gap and edges are those of the whole thin slab at its k-points, surface states and underside included, so they aren't the material's own. Those points omit Γ, so they can overstate even the slab's gap, and serve only to compare states. Where a molecule has no bound empty level, its LUMO is a state of its box. The dipole is the whole cell's, and is positive where its positive end is on top.", "in_order": [{"state": "the surface before the step", "is": "a minimum", "bonded_neighbours_Å": {"Si11": "Si23 2.32, Si27 2.32, Sn12 2.64", "Sn12": "Si11 2.64, Si24 2.66, Si28 2.66"}, "loewdin_charges_e": {"Si11": 0.2, "Sn12": 0.0, "mean of all atoms": 0.04}, "gap_eV": {"r²SCAN+rVV10": 1.15, "HSE06-D3(BJ)": 1.57}, "band_edges_from_the_vacuum_eV": {"r²SCAN+rVV10": {"highest_filled": -5.27, "lowest_empty": -4.11}, "HSE06-D3(BJ)": {"highest_filled": -5.46, "lowest_empty": -3.9}}, "dipole_e_Å": 0.16}, {"state": "the arriving gas", "is": "a molecule of Ge₂H₆", "lengths_Å": {"Ge159–Ge160": 2.4}, "stiff_vibrations_per_cm": [2136, 2141, 2145, 2146, 2155, 2156], "bonded_neighbours_Å": {"Ge159": "H166 1.52, H165 1.52, H164 1.52, Ge160 2.40", "Ge160": "H162 1.52, H163 1.52, H161 1.52, Ge159 2.40"}, "loewdin_charges_e": {"Ge159": 0.28, "Ge160": 0.28, "mean of all atoms": 0.04}, "homo_lumo_gap_eV": {"r²SCAN+rVV10": 6.99, "HSE06-D3(BJ)": 7.16}}, {"state": "the adsorbed complex", "is": "a minimum off the path, the lowest that was found with the gas whole, which may lie at another site", "energy_eV": -0.63, "lengths_Å": {"Ge159–Ge160": 2.4, "H165–Si11": 1.73, "Ge159–Si11": 3.17}, "stiff_vibrations_per_cm": [1743, 2137, 2149, 2161, 2170, 2180], "bonded_neighbours_Å": {"Si11": "H165 1.73, Si27 2.34, Si23 2.35, Sn12 2.69", "Ge159": "H166 1.52, H164 1.52, H165 1.62, Ge160 2.40", "Ge160": "H161 1.52, H163 1.52, H162 1.52, Ge159 2.40", "H165": "Ge159 1.62, Si11 1.73"}, "loewdin_charges_e": {"Si11": 0.18, "Ge159": 0.39, "Ge160": 0.3, "H165": -0.06, "mean of all atoms": 0.04}, "gap_eV": {"r²SCAN+rVV10": 1.53, "HSE06-D3(BJ)": 1.96}, "dipole_e_Å": 0.59, "other_bonds_since_the_reactants": "Si11–H165 formed"}, {"state": "the surface after the step", "is": "a minimum", "energy_eV": -2.19, "lengths_Å": {"Ge159–Si11": 2.38, "Ge160–Sn12": 2.6, "Ge159–Ge160": 4.77}, "stiff_vibrations_per_cm": [2113, 2121, 2127, 2127, 2140, 2142], "bonded_neighbours_Å": {"Si11": "Si27 2.35, Si23 2.35, Ge159 2.38, Sn12 2.63", "Sn12": "Si24 2.57, Si28 2.57, Si11 2.63, Ge160 2.60", "Ge159": "H166 1.53, H164 1.53, H165 1.53, Si11 2.38", "Ge160": "H161 1.52, H163 1.53, H162 1.53, Sn12 2.60"}, "loewdin_charges_e": {"Si11": -0.01, "Sn12": 0.19, "Ge159": 0.24, "Ge160": 0.21, "mean of all atoms": 0.04}, "gap_eV": {"r²SCAN+rVV10": 1.99, "HSE06-D3(BJ)": 2.44}, "band_edges_from_the_vacuum_eV": {"r²SCAN+rVV10": {"highest_filled": -5.34, "lowest_empty": -3.35}, "HSE06-D3(BJ)": {"highest_filled": -5.59, "lowest_empty": -3.15}}, "dipole_e_Å": 0.24}]}, "structures": {"about": "Positions in Å of the reacting groups and the atoms that hold them, with the vacuum along +z. The slab is periodic in its plane, so two bonded atoms may be printed a cell apart. The minima and saddles are r²SCAN+rVV10's.", "the surface before the step": "Si11 8.68 7.69 14.64; Sn12 11.12 7.69 15.64; Si23 7.77 5.74 13.77; Si24 11.45 5.78 13.82; Si27 7.77 9.64 13.76; Si28 11.45 9.60 13.82", "the surface after the step": "Si11 8.20 7.69 15.05; Sn12 10.83 7.68 15.25; Si23 7.78 5.76 13.77; Si24 11.44 5.68 13.76; Si27 7.78 9.61 13.77; Si28 11.45 9.69 13.77; Ge159 7.04 7.67 17.13; Ge160 11.78 7.57 17.67; H161 10.99 6.56 18.49; H162 13.24 7.13 17.62; H163 11.70 8.93 18.35; H164 6.19 8.93 17.27; H165 6.12 6.46 17.21; H166 8.01 7.62 18.31"}, "run_times": ["relaxations with the learned potential PET-MAD and D3(BJ) (158 atoms): 67 s on 8 vCPUs (Intel Xeon).", "r²SCAN+rVV10 relaxation in our DFT code, with the learned potential PET-MAD choosing the steps, 8 runs (158 to 166 atoms): 66 to 300 s each on 16 vCPUs (AMD EPYC, Intel Xeon).", "r²SCAN+rVV10 single point in our DFT code, with a search for lower electronic states, 8 runs (158 to 166 atoms): 140 to 228 s each on 16 vCPUs (AMD EPYC, Intel Xeon).", "search for the step's paths with the learned potential PET-MAD and D3(BJ), 2 runs (166 atoms): 6,057 to 15,042 s each on 16 vCPUs (AMD EPYC, Intel Xeon).", "r²SCAN+rVV10 relaxation of a molecule in our DFT code, with the learned potential PET-MAD choosing the steps (8 atoms): 21 s on 8 vCPUs (AMD EPYC).", "r²SCAN+rVV10 single point of a molecule in our DFT code, with a search for lower electronic states (8 atoms): 20 s on 8 vCPUs (AMD EPYC).", "r²SCAN+rVV10 search for saddles and their ends in our DFT code, with the learned potential PET-MAD choosing the steps, 2 runs (166 atoms): 5,022 to 6,971 s each on 16 vCPUs (AMD EPYC).", "search for the lowest product with the learned potential PET-MAD and D3(BJ) (166 atoms): 274 s on 16 vCPUs (AMD EPYC).", "rev-vdW-DF2 single point of a molecule in our DFT code, with a search for lower electronic states (8 atoms): 14 s on 8 vCPUs (AMD EPYC).", "RPBE single point of a molecule in our DFT code, with a search for lower electronic states (8 atoms): 6 s on 8 vCPUs (AMD EPYC).", "HSE06-D3(BJ) single point of a molecule in our DFT code, with a search for lower electronic states (8 atoms): 18 s on 8 vCPUs (AMD EPYC).", "rev-vdW-DF2 single point in our DFT code, with a search for lower electronic states, 4 runs (158 to 166 atoms): 85 to 121 s each on 16 vCPUs (AMD EPYC, Intel Xeon).", "RPBE single point in our DFT code, with a search for lower electronic states, 4 runs (158 to 166 atoms): 66 to 93 s each on 16 vCPUs (AMD EPYC, Intel Xeon).", "HSE06-D3(BJ) single point in our DFT code, with a search for lower electronic states, 4 runs (158 to 166 atoms): 21 to 27 s each on one H200.", "r²SCAN+rVV10 force constants by finite differences in our DFT code, 4 runs (158 to 166 atoms): 571 to 2,338 s each on 16 vCPUs (AMD EPYC, Intel Xeon).", "r²SCAN+rVV10 force constants by finite differences in our DFT code (8 atoms): 106 s on 8 vCPUs (AMD EPYC).", "ωB97M-V single point in our DFT code, with a search for lower electronic states, 2 runs (166 atoms): 67 to 73 s each on one H200."]}